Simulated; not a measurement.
{"step": "MoO2NBr* + H* → MoO2N* + HBr*", "face": "β-Mo₂N(001)", "about": "Part of a network of reactions for the thermal atomic layer deposition of Mo2N on itself. The slab was cut from the crystal at rev-vdW-DF2's lattice (a = 4.244, c = 7.987 Å), and is 10.3 Å thick, with its lowest 67% of atoms held and Mo and N outermost. In rev-vdW-DF2 it had the lowest surface energy of 12 endings with the film's own formula, of 8 low-index faces that aren't polar, each in its smallest cell. In rev-vdW-DF2's tests of this slab with Cl, CO and an adatom, a finer k-mesh than the energies' moved an energy of adsorption by up to 0.03 eV (1.3%), a wider cell (where the site was the same) by 0.01 eV (0.4%), and more held layers by 0.01 eV (0.6%), where the percentages are of those energies' mean size. In rev-vdW-DF2 3.5% of the bulk crystal's phonon modes are imaginary, down to 125i cm⁻¹, so it may distort, though this slab didn't. By that functional's static energies this ending would take up more N wherever the film is stable, so a lone fragment here binds to a face that would probably be partly covered. Vibrations are taken on a rigid slab, so by the reduced mass the stretch of a bond to one of its N, other than H's, can be a quarter or more too low. The film is taken to be this form of the crystal, though it may grow in another, or be amorphous.", "method": "Plane-wave PAW DFT in our DFT code. rev-vdW-DF2 made the structures and vibrations, from starts that learned potentials proposed, and r²SCAN+rVV10, optB88-vdW and RPBE are single points on those structures. optB88-vdW is close kin to rev-vdW-DF2, so their agreement shows little, and RPBE has no dispersion, so it binds large fragments too weakly. A star marks what is adsorbed. Each fragment is alone in its cell on a clean face, where a film that grows is crowded and rough. Energies are electronic, with no zero-point energy unless they say so. The slab is Mo72N36, with its lowest 72 atoms held, in a cell of 1.08 nm² by 27.5 Å, with a dipole correction. Its k-mesh is 2×2 shifted for structures and 3×3 shifted for energies, which are extrapolated from a Gaussian smearing of 0.2 eV. Each energy had a search for lower electronic states. rev-vdW-DF2's also tested for a magnet, and the other methods have spin only where it found one. Reactants and products are each at their lowest found, and apart, from runs that aren't among those timed here.", "search": "The learned potential PET-MAD began 36 scans and 80 guesses with the bonds half made, and refined the lowest.", "known_errors": ["Against 9 binding energies of H, O and small molecules on Ru, Rh and Ir, derived from measurements, the mean absolute error was 0.33 eV (29% of the mean size) in rev-vdW-DF2, 0.49 (43%) in r²SCAN+rVV10, 0.33 (29%) in optB88-vdW and 0.29 (25%) in RPBE. In rev-vdW-DF2, all of them were too strong. RPBE's error is mostly that of NH₃ and two alkanes, which it binds too weakly or not at all. In rev-vdW-DF2, 7 differences between them of over 0.2 eV (0.61 on average) were 25% off, and 100% had the right sign. So rev-vdW-DF2 missed our pass mark (0.2 eV and 25%, with differences under 50% off and 85% right in sign). Trends between faces are barely tested. No measured case had a halogen, a precursor or a large ligand, or was on Mo or a compound.", "In all 26 whole reactions that were checked against tabulated enthalpies (of metal halides, carbonyls and RuO₄), all four methods put the way from the gaseous precursor to the film too far uphill, by a mean 1.6 to 1.9 eV a molecule (47% to 57% of the mean size). Their spread doesn't show this error, and how it's shared among the steps is unknown.", "A random 162 steps were searched again on PET-MAD alone, about three times as hard and from another seed. In rev-vdW-DF2 its top was over 0.1 eV lower (about 14% of a typical barrier) in 24, and that much higher in 11. Only 10 of the lower ones were converged saddles that lead to the products, and those were at most 0.5 eV lower.", "As a test of the program alone, VASP made r²SCAN+rVV10 single points on the same structures for 1099 steps of smaller fragments without spin. Its barriers differed from our DFT code's by a mean 0.004 eV (0.6% of their mean size), and by at most 0.03."], "outcome": "Its barrier is unknown, which doesn't show that the step is slow. The search with the potential found no path from these reactants to these products.", "reaction_energy_eV": {"rev-vdW-DF2": 1.83, "r²SCAN+rVV10": 2.04, "optB88-vdW": 1.81, "RPBE": 1.71, "range": "0.33 eV, 18% of their mean size (0.23 eV without RPBE)", "signs": "agree"}, "run_times": ["a search for a fragment's poses with the learned potential PET-MAD (113 atoms): 722 s on 16 vCPUs (AMD EPYC).", "a search for a step's saddles with the learned potential PET-MAD (114 atoms): 2,366 s on 16 vCPUs (AMD EPYC)."]}